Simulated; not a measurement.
{"series": "on θ-TaN(0001), with a full layer of NH in the places of the next N: Ta(NMe₂)₅ loses one NMe₂ after another, the first as it arrives from the gas", "what_changes": "the number of ligands already lost", "about": "These values are gathered from the members' own records, and the series may have further members that aren't given here. A pair of members is compared in the methods that have both. The methods disagree on it if two put it in opposite orders, each by more than any stated margin, and it's otherwise too close to tell if one is within that margin. Signs are counted likewise. A percentage is null where the mean size is within the margin. Agreement between methods doesn't show that they're right.", "quantities": [{"quantity": "the reaction energy, in eV", "methods_and_checks": ["Plane-wave PAW DFT on slabs in the DFT code, with no zero-point terms. A learned potential proposed the structures, r²SCAN+rVV10 converged them, and any other method is a single point on those. This sort of step missed our check against measurements. Against 4 measured apparent activation energies, of silanes with silica's OH and of water with Al–CH₃, with zero-point terms added, r²SCAN+rVV10 was off by 0.27 eV on average (31% of their mean size), and too low in 2. On the same structures the error was 0.26 eV (30%) in HSE06-D3(BJ), 0.28 eV (33%) in rev-vdW-DF2, 0.48 eV (56%) in RPBE. Of 5 differences over 0.3 eV between those cases, r²SCAN+rVV10 had the right sign in 3, and was off by 0.45 eV (55%) on average. One reference was measured in supercritical CO₂, and one is our slope through two measured rates. No barrier of a metal precursor, or on a nitride, was checked. As a rough test of energies, one molecule's ligand exchanges in r²SCAN+rVV10 released this share of a whole cycle's measured heat, which includes the film's condensation: 72% for Al₂O₃. RPBE has no dispersion term, so can put a state that dispersion binds, as it does a large adsorbed molecule, far too high. The methods' agreement is therefore also counted without it."], "members": [{"member": "0", "note": "Its own record lists a doubt.", "r²SCAN+rVV10": -0.64, "RPBE": 1.94}, {"member": "1", "note": "Its own record lists a doubt.", "r²SCAN+rVV10": -0.37, "rev-vdW-DF2": -0.45, "RPBE": -1.59}]}]}